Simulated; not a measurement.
{"formula": "Na2CeNdSe4", "space_group": "P2/m", "property": "relaxed structure and formation energy", "method": {"name": "r²SCAN+rVV10", "program": "our DFT code"}, "notes": ["A learned potential took the relaxation's first steps, and DFT finished it. No distortion of lower symmetry was looked for, except any that an order of spins or orbitals brings, so the crystal may be unstable against one.", "The hull is built from a list of measured and predicted phases of these elements, in the same method. Most of those were relaxed by a learned potential and then loosely by DFT, which in a few left the potential's cell as it was.", "A label such as Na1 counts that element's sites, in the structure's order.", "The formation energy is relative to bcc Na, fcc Ce, double hcp Nd and trigonal Se.", "Our list of phases has no other structure of this formula, so none was compared.", "Nd is calculated as trivalent, with its 4f electrons held in the core, so their moment and levels are left out. Its PAW file is pslibrary's, regenerated with an added f projector that was set by agreement with VASP.", "Holding 4f in the core leaves false steps in formation energy from one lanthanide to the next. The energy above the hull mostly cancels these steps. r²SCAN leaves the 4f electron of trivalent Ce at the Fermi level, which can make an insulator a metal. A partly filled 4f shell has several states in r²SCAN, and a calculation can end in one that is up to 0.1 eV per atom above the lowest. A frozen 4f shell overstates the lanthanides' contraction. In our r²SCAN tests against measured cells, insulators' volumes were typically 2% too large with Pr or Nd and 1 to 2% too small with Dy to Tm, against 0.5% too large with Y, La or Lu.", "Beside the open 4f shell of trivalent Ce, Eu or Yb, the gap in r²SCAN+rVV10 usually opens at the 4f levels, and was 4 to 8 times too narrow in our tests on five oxides.", "r²SCAN+rVV10 can choose the wrong magnetic order, or give one to a crystal that really has none.", "The moment on Ce is the spin alone, without the orbital moment, which opposes the spin and is usually larger."], "caution": "Some of these results are doubtful; see the notes after them.", "values": {"formation_energy_eV_per_atom": -1.954, "energy_above_hull_meV_per_atom": 0, "band_gap_eV": 0.75, "gap_is_direct": true, "least_direct_gap_eV": 0.75, "density_g_per_cm3": 4.94, "volume_Å3_per_atom": 27.13, "magnetic_order_without_the_4f_moments_of_Nd": "ferromagnetic", "kind_of_order_is_decided_in_this_method": false, "net_moment_without_the_4f_moments_of_Nd_μB_per_formula_unit": 1.0, "dimensions_of_bonding": 3, "is_polar": false, "nearest_neighbours_Å": {"Nd–Se": 2.96, "Ce–Se": 2.97, "Na–Se": 3.04}, "neighbours": {"Na1": "6 Se at 3.05 Å [NaSe₆ octahedron]", "Na2": "6 Se at 3.04 Å [NaSe₆ octahedron]", "Ce": "6 Se at 2.97 Å [CeSe₆ octahedron]", "Nd": "6 Se at 2.96 Å [NdSe₆ octahedron]", "Se1": "1 Nd at 2.96 Å, 2 Ce at 2.97 Å and 3 Na (2 at 3.04 and 1 at 3.05 Å)", "Se2": "2 Nd at 2.96 Å, 1 Ce at 2.97 Å and 3 Na (1 at 3.04 and 2 at 3.05 Å)"}, "lowest_mixture_of_other_formulas": [{"formula": "NaCeSe2", "space_group": "R-3m", "share_of_atoms": 0.5, "formation_energy_eV_per_atom": -1.948, "structure_is_from": "the Materials Project"}, {"formula": "NaNdSe2", "space_group": "R-3m", "share_of_atoms": 0.5, "formation_energy_eV_per_atom": -1.959, "structure_is_from": "the Materials Project"}], "energy_above_that_mixture_meV_per_atom": 0}, "structure": {"cell": {"a": 7.29, "b": 4.274, "c": 7.403, "beta": 109.77}, "sites": [["Na", "1a", 0, 0, 0], ["Na", "1f", 0, 0.5, 0.5], ["Ce", "1e", 0.5, 0.5, 0], ["Nd", "1g", 0.5, 0, 0.5], ["Se", "2m", 0.2595, 0, 0.7518], ["Se", "2n", 0.2597, 0.5, 0.2545]], "relaxed_in": "r²SCAN+rVV10", "before_relaxation": {"source": "a calculated one from the Alexandria database", "space_group": "P2/m", "cell": {"a": 7.413, "b": 4.297, "c": 7.435, "beta": 109.56}, "sites": [["Na", "1a", 0, 0, 0], ["Na", "1f", 0, 0.5, 0.5], ["Ce", "1e", 0.5, 0.5, 0], ["Nd", "1g", 0.5, 0, 0.5], ["Se", "2m", 0.2642, 0, 0.7548], ["Se", "2n", 0.2636, 0.5, 0.2544]]}}, "notes_on_the_results": {"notes": ["Another state ties with parallel spins, which are shown by convention.", "Through its 6 Se, Na1 shares edges with 6 Na, 4 Ce and 2 Nd, and corners with 6 Nd. Through its 6 Se, Na2 shares edges with 6 Na, 2 Ce and 4 Nd, and corners with 6 Ce. Through its 6 Se, Ce shares edges with 6 Na, 2 Ce and 4 Nd, and corners with 6 Na. Through its 6 Se, Nd shares edges with 6 Na, 4 Ce and 2 Nd, and corners with 6 Na.", "The magnetic order is undecided, since the lowest states are too close to rank with confidence.", "The magnetic order is in doubt, since the runs that ranked the orders may have filled the orbitals differently.", "The band gap is direct, at the zone-boundary point k = (0.5, 0.5, −0.5). Both edges of the gap belong to the majority spin. The valence bands are as high at the zone-boundary point k = (0, 0.5, 0.5), to within 0.01 eV. Here k is in the reciprocal axes of the conventional cell."], "on_the_method": {"known_error": "On compounds with a large volume per atom in our tests, it missed measured formation enthalpies by 0.06 eV per atom and volumes by 1.7% on average. Its competing phases and elements may have used any of our builds. Put on one zero, their energies agreed within 0.13 meV per atom in nine of ten, but about one magnetic run in fifty ended in another state."}}, "run_times": {"relaxation_and_ground_state": ["The learned potential PET-OMat, first guess at the structure, which DFT may not use (8 atoms): 7 s on 4 vCPUs (AMD EPYC).", "Our DFT code, r²SCAN+rVV10 single point, 5 runs (8 atoms, spin-polarised): from 68 s to 4.3 min (both of those: 96 k-points, light settings) on 4 vCPUs (Intel Xeon), summing to 12 min.", "Our DFT code, r²SCAN+rVV10 single point, 11 runs (spin-polarised): from 22 s (16 atoms, 48 k-points, light settings) to 3.0 min (16 atoms, 100 k-points) on 16 vCPUs (Intel Xeon), summing to 8.6 min.", "Our DFT code, r²SCAN+rVV10 relaxation (8 atoms, 96 k-points, spin-polarised, 6 steps): 1.9 min on 16 vCPUs (Intel Xeon).", "Our DFT code, r²SCAN+rVV10 single point (8 atoms, 96 k-points, light settings): 11 s on 4 vCPUs (Intel Xeon).", "Our DFT code, r²SCAN+rVV10 single point with band energies, 2 runs (8 atoms, 168 k-points, spin-polarised): 50 s (bands at 40 k-points) and 94 s (bands at 186 k-points) on 16 vCPUs (Intel Xeon).", "Together these used 4.3 vCPU-hours."]}}